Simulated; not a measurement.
{"formula": "Zn3BeSe4", "space_group": "P-43m", "property": "point defect", "of": {"defect": "F on Se's site"}, "method": {"name": "r²SCAN supercell at one k-point, searched from several starting structures in PBEsol, corrected for its size, and set against HSE06's band edges", "program": "VASP 6.6.1, with our DFT code for the band edges and the permittivity, and pydefect 0.10.1 for the correction"}, "notes": ["F₂ is taken as no richer than at 1000 K and 1 bar, and all else is at 0 K.", "The remaining notes are on the crystal's structure and ground state.", "The gap in r²SCAN is typically 20 to 30% too narrow, by our tests."], "caution": "Some of these results are doubtful; see the notes after them.", "values": {"host_band_gap_eV": 2.99, "stable_charges": [1, -1], "transition_levels": [{"charges": "+1/-1", "above_valence_band_eV": 1.88, "below_conduction_band_eV": 1.11}], "formation_energy_with_fermi_level_at_valence_band_top_eV": {"+1": 0.59, "-1": 4.34, "-2": 7.61}, "formation_energy_with_fermi_level_in_mid_gap_eV": 2.08, "growth_for_these_energies": {"favours_the_defect": "most", "chemical_potentials_from_elements_at_0_K_eV": {"F": -5.17, "Se": -1.7}, "in_equilibrium_with": ["the phases into which the crystal would decompose, in its place", "elemental Zn", "solid BeSe from the Materials Project", "solid ZnSe from the Materials Project", "solid BeF₂ from the Materials Project"]}}, "structure": {"cell": {"a": 5.54}, "sites": [["Zn", "3c", 0, 0.5, 0.5], ["Be", "1a", 0, 0, 0], ["Se", "4e", 0.2367, 0.2367, 0.2367]], "relaxed_in": "r²SCAN", "starting_structure": "a calculated one, made by putting other elements into a structure from the Materials Project or the Crystallography Open Database and relaxing it with the learned potential PET-OMat"}, "ground_state": {"method": "r²SCAN", "program": "our DFT code", "energy_above_hull_meV_per_atom": 17, "magnetic_order": "none"}, "notes_on_the_results": {"notes": ["Charges from +1 to −3 were calculated, in a supercell of 48 atoms whose images lie 9.6 Å apart. There, at one mean-value k-point, away from Γ, VASP relaxed 19 defect structures with PBEsol, and then, with r²SCAN, the best at each charge that the defect held. A relaxation stops, often at its first step in the second functional, once it is predicted to gain under 4 meV more in the first or 8 meV in the second, and that gain is counted. One that runs out of steps may have up to 50 meV left. The size correction (after Kumagai and Oba) uses a static permittivity of 9.0.", "Aligned by the mean electrostatic potential, HSE06's valence-band top lies 0.33 eV below r²SCAN's, and its conduction-band bottom 0.18 eV above r²SCAN's, whose gap is 2.48 eV with the supercell's settings. Unless it is said below, a deep level stays put while those edges move, so its depth changes by that edge's shift.", "The level (+1/−1) takes more than one electron at once (negative U), and there the charge 0 lies 0.31 eV higher with its electron self-trapped (and its self-interaction taken out).", "At a charge of +1, it has 1 Be at 1.48 Å, where Se had 1 Be at 2.27 Å and 3 Zn at 2.44 Å (of which 3 Zn are now 2.98 to 3.23 Å away), and lies 0.6 Å off the site. At a charge of −1, it has 1 Be at 1.48 Å and 3 Zn at 2.54 to 2.63 Å, where Se had 1 Be at 2.27 Å and 3 Zn at 2.44 Å, and lies 1.0 Å off the site.", "These energies put the crystal 17 meV per atom above its competing phases of other formulas, which is within the functional's error, so it is taken as level with them, which narrows the chemical potentials' range or fixes them.", "The following capture's numbers are only for information, and aren't settled, since one of its two states is never stable. At a charge of 0 the defect can capture a hole from the valence-band top, which frees 2.18 eV. The atoms then move, by 10.1 amu^½ Å in mass-weighted distance, and give 1.41 eV to phonons, so the emission peaks at 0.77 eV. Of that relaxation, 0.12 eV is the correction for the cell's size, mostly for the ions' polarisation beyond it. The motion and its forces are only those within the cell. By the forces that set off that motion, the phonons' mean energy is 19 meV, and so the Huang–Rhys factor is 73. That makes the band 0.39 eV wide at half its height in the cold, and 0.65 eV at 300 K. The two states' parabolas cross 0.11 eV up, which is the classical barrier to capture without light. Any error in HSE06's gap passes into these energies. This capture is at the level (+1/0), 2.18 eV above the valence-band top and 0.80 eV below the conduction-band bottom. That isn't among the levels above, since the state at a charge of 0 misses being stable by 0.31 eV where it comes nearest. In that state the electron traps itself. It is shared by two Zn, which close from 4.56 to 3.05 Å and hold 21% of its orbital each.", "With the Fermi level at the valence-band top, the formation energy is 2.77 eV at a charge of 0 and 11.32 eV at −3. By these runs those charges are never stable, and in a larger cell the defect may not keep −3.", "Only the nearest neighbours are listed, so longer bonds may be left out. HSE06 often makes so wide a gap too narrow, by a few tenths of an eV or, in the widest, by over 2 eV, so levels may lie further from one edge or both than is given, and one just inside the true gap may be missed. The edges' error also passes into the formation energies of charged states, and of those with a shallow or localised carrier."], "on_the_method": {"known_error": "Twenty donors' levels were 0.15 eV from measured ones on average, but the seven deeper than 0.1 eV were 0.4 off and the worst 1.4; formation energies were 0.5 eV off for Schottky and Frenkel pairs, nearly all in halides, and a like calculation of neutral oxygen vacancies was 0.8 eV off."}}, "run_times": {"this_property": ["Our DFT code, r²SCAN single point (8 atoms, 54 k-points): 6 s on 4 vCPUs (AMD EPYC).", "Our DFT code, HSE06 single point (8 atoms, 54 k-points): 13 s on 16 vCPUs (AMD EPYC).", "Our DFT code, r²SCAN single point with band energies (8 atoms, 108 k-points, bands at 4 k-points): 8 s on 4 vCPUs (AMD EPYC).", "Our DFT code, r²SCAN DFPT Γ-point phonons, permittivity and Born charges with their ground state (8 atoms, 5×5×5 k-mesh, further k-points of its own for the field's response): 22 s on 16 vCPUs (AMD EPYC).", "pydefect, finite-size charge corrections, 25 runs: 2 to 4 s each on 4 vCPUs (AMD EPYC), summing to 83 s.", "Its runs, timed or not, include those on the perfect crystal, and any on an element, but not those behind its hull of competing phases."]}}